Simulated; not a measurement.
{"formula": "AlTaO4", "space_group": "Pbcn", "property": "barrier to an ion's migration", "of": {"ion": "O", "charge": -2, "mechanism": "vacancy", "path": "the easiest"}, "method": {"name": "HSE06 in a supercell, on paths from nudged elastic bands in the learned potential PET-MAD", "program": "The DFT code, with UPET 0.3.1 and ASE 3.30 for the paths", "known_error": "In our tests on 21 barriers of charged defects in insulators, nearly all of them vacancies, HSE06 missed the measured one by 0.16 eV on average and was too low in 17, where r²SCAN missed by 0.13 eV."}, "notes": ["The barrier is the least energy, above the lowest form of one isolated vacancy, at which the hops that were found join into an endless path. The energy to make the vacancy, its binding to other defects, and zero-point motion are left out.", "The supercell has 96 atoms and repeats every 9.5 Å, with the crystal's lattice held. The vacancy is made by removing O²⁻, against a uniform background charge, so no polaron goes with it. The lattice is r²SCAN's, and HSE06's own could give another barrier. The potential has no notion of charge, so its own energies may be those of another charge.", "The potential's own values and the size corrections come from structures that the learned potential PET-MAD relaxed and DFT didn't. The potential was trained on r²SCAN, and has no notion of charge.", "Each energy has its own size correction, for the strain between the defect and its periodic copies, which the potential finds in a cell of 288 atoms. By a sum over point charges, the charge's interaction with its copies makes the barrier too high by about 0.5 eV divided by the static permittivity, which wasn't calculated.", "HSE06 samples the supercell's whole zone with one special k-point.", "An element's sites are numbered in the order in which the structure lists them.", "Fixed settings of the search for hops, unless a run says otherwise: BFGS relaxes the defect's forms to 0.015 eV/Å or for 150 steps, whichever comes first. A band starts with 5 to 9 images between its ends, and has springs of 1 eV/Å² and the improved tangent. FIRE moves it to 0.3 eV/Å or for 25 steps, and then, with its top image climbing and looser limits for the others, to 0.04 eV/Å or for 80 steps. A band that passes a resting place is split there. A top image that hasn't settled is then moved on its own, by BFGS. A hop is given up if its ends relax to other places, if over 0.12 eV/Å is left on its top image, or if an atom jumps over 2.2 Å between images. In a larger cell BFGS relaxes each form and saddle to 0.01 eV/Å or for 110 steps, with a saddle kept from moving along its band. Any band still running 120 minutes into the search is stopped, and so is any relaxation at 180 minutes.", "Fixed settings of DFT's correction of a hop: it takes up to 10 quasi-Newton steps, which start from the potential's force constants and move no atom over 0.2 Å. They end once the next is predicted to change the energy by under 0.02 eV, or 0.06 after the last that is allowed, and that change is added. A saddle whose first forces reach 0.15 eV/Å (rms) is also tested by a step off it, if any step is left. HSE06 takes its own such steps after the semilocal functional's, from that one's geometry and force constants wherever it has settled the cell.", "The values leave out spin–orbit coupling.", "The remaining notes are on the crystal's structure and ground state.", "In a wide-gap oxide of Ti, V, Nb, Ta, Mo or W, the gap in r²SCAN is typically 0 to 15% below the measured edge of absorption, by our tests."], "caution": "Some of these results are doubtful; see the notes after them.", "structure": {"cell": {"a": 4.473, "b": 11.286, "c": 4.759}, "sites": [["Al", "4c", 0, 0.0651, 0.25], ["Ta", "4c", 0, 0.3319, 0.25], ["O", "8d", 0.2261, 0.1873, 0.081], ["O", "8d", 0.2329, 0.0573, 0.5771]], "relaxed_in": "r²SCAN", "starting_structure": "a measured one from the Crystallography Open Database"}, "values": {"barrier_eV": 1.37, "path_crosses_the_crystal": "in the ac plane", "hops_calculated_in_DFT": [{"between": "O1 and O1", "length_Å": 2.78, "saddle_above_the_lowest_form_eV": 1.37}, {"between": "O1 and O1", "length_Å": 2.76, "saddle_above_the_lowest_form_eV": 1.39}], "energy_above_the_lowest_form_eV": {"O1": 0.0, "O2": 0.39}, "neighbours_of_the_moving_ion": {"at_the_limiting_saddle": "1 Ta at 1.87 Å and 1 Al at 2.27 Å", "nearest_other_atom_there": "Ta at 2.34 Å", "nearest_Ta_there_had_they_not_moved": "1.65 Å", "nearest_Ta_when_it_is_on_its_lattice_site": "2 at 2.01 to 2.08 Å"}, "size_correction_in_the_barrier_eV": -0.04, "by_the_learned_potential_alone": {"barrier_eV": 1.56, "energies_along_the_limiting_hop_without_size_correction_eV": [0.0, 0.44, 1.12, 1.6, 1.33, 0.6, 0.0], "limiting_hop_bows_by_Å": 0.2}}, "ground_state": {"method": "r²SCAN", "program": "dft", "energy_above_hull_meV_per_atom": 0, "magnetic_order": "none"}, "notes_on_the_results": {"notes": ["As the potential relaxes it, without DFT, the vacancy is lowest at O1. It is 0.38 eV higher at O2.", "The path that was followed crosses the crystal along c. With other hops, which only the potential followed here and puts no higher than the limiting one, a path crosses the crystal in the ac plane.", "For comparison, r²SCAN by the DFT code puts the limiting saddle 1.38 eV above the same form of the vacancy, with the same correction for the cell's size, where HSE06 has 1.37.", "On the vacancy and the saddle as r²SCAN had relaxed them, HSE06 found forces of 0.10 and 0.09 eV/Å (rms), so small that the gain from relaxing was only estimated.", "HSE06's barrier was sought only for the easiest path. In the semilocal functional, the easiest path takes 1.38 eV, and joining hops into one network in all three directions takes 1.99 eV without a size correction, by a calculation that rests partly on structures which only the potential relaxed.", "In the supercell the potential has 1.60 eV for the saddle that limits its own easiest path, and on the same structures, with no atom moved, a second potential, PET-OMat, has 1.57 eV.", "The search follows a limited number of forms and hops, and can miss a lower path. Of 21 candidate hops, 15 were followed to a saddle."]}, "run_times": {"this_property": ["HSE06 single point, 5 runs: from 12 s (24 atoms, 18 k-points) to 58 s (95 atoms, 1 k-point, charged cell) on 16 vCPUs (AMD EPYC), summing to 3.5 min.", "r²SCAN single point, 11 runs: from 4 s (24 atoms, 18 k-points) to 52 s (95 atoms, 1 k-point, charged cell) on 4 vCPUs, summing to 4.8 min.", "The learned potential PET-MAD, relaxations and nudged elastic bands for a vacancy's hops (95 atoms, at least 15 paths, minima and saddles relaxed again with 287 atoms): 6.8 min on 16 vCPUs (Intel Xeon).", "The learned potential PET-MAD, finite-difference Hessian to precondition DFT's steps, 4 runs (95 atoms): 1.9 to 2.0 min each on 4 vCPUs (AMD EPYC), summing to 7.7 min.", "Together these used 3.6 vCPU-hours."]}}